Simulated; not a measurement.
{"material": "amorphous Tm₀.₇Al₀.₃O₀.₉₁N₀.₃₉ on SiGe₃", "family": "amorphous insulators on silicon, germanium and other cubic channels", "design": {"channel": "SiGe3", "host": "Tm", "guest": "Al", "share": 0.3, "nitrogen": 0.3}, "what": "band alignment of amorphous Tm₀.₇Al₀.₃O₀.₉₁N₀.₃₉ and SiGe₃(001), as the mean of 10 stacks", "method": "A stack is periodic, with two abrupt interfaces on SiGe₃(001), and has no native oxide, interlayer, hydrogen or fixed charge. The insulator has just enough extra anions to take the electrons of the faces' cut bonds. The channel is an unstrained, ordered cell of eight atoms, and not a random alloy. The insulator was melted and quenched between the faces by the learned potential PET-MAD, with every mass set to 25 u, under restraints that keep the channel whole, its back bonds free of anions, the anions apart and the film unpolarised. Then r²SCAN relaxed it for up to about eight steps at one k-point, with the channel's inner planes held, and lined up the two sides by the potentials at their atoms. The insulator's edges are medians over 6 cells of the glass alone, which PET-MAD quenched and r²SCAN relaxed. They are from PBE0 with 1/ε∞ of exact exchange, in one snapshot of PET-MAD's zero-point and 300 K vibrations. The channel's edges are HSE06's at r²SCAN's lattice, with the valence edge raised as spin–orbit coupling raises r²SCAN's. The code is our DFT code, but for the channel's lattice and spin–orbit shift and the glass's ε∞, which are VASP's. The optical permittivity is from r²SCAN in VASP.", "check_against_measurements": {"summary": "This method failed its check, against internal photoemission from one group on 12 channels and photoemission from seven groups on silicon. Between channels, a change in the insulator's conduction edge over the channel's valence edge was 0.68 eV off (root mean square), where 0.5 was allowed and predicting no change gives 0.70. A change of insulator was 0.69 eV off for electrons, against 0.64, and 0.87 for holes, against 0.92. Without silica, both were about twice as far off as predicting no change. Against internal photoemission, the conduction edges of insulators other than silica lay 0.5 eV too low on silicon, on average, and 0.5 eV too high on germanium. Barriers for holes were 0.7 eV too high on average, and Al₂O₃'s and HfO₂'s on silicon 0.9 to 2.3 eV too high. Nine of the alloy channels weren't compared, SiGe among them. The channel's gap, which the barrier for electrons subtracts, is unchecked, as are the density, the permittivity and the bonds.", "properties": {}}, "known_limit": "Where our DFT code holds a lanthanide's 4f shell in the core, it uses pslibrary's PAW files with an added f projector. That projector was set by agreement with VASP, so a repeat in VASP isn't wholly independent.", "caveats": ["The potential feels no long-range field, and it sets where the ions near the interface end up, and so the interface's dipole. Melting eight pairs again in r²SCAN moved their mean barriers by up to 0.7 eV, and the standard errors leave that out.", "A stack has a gap if r²SCAN gives it over 0.3 eV at its one k-point. The others are averaged in, and the mean is unsound if they are the majority.", "The learned potential treated Tm as Lu. DFT has Tm with its 4f shell in the core, so the edges leave out any 4f levels.", "By our own rule, a cell is partly crystallised if its cations' strongest Bragg peak is over half a perfect crystal's. Glassy ones have 0.15 to 0.4 of it, and some lie between.", "The hybrid's gaps of these glasses can miss those of real films by about 2 eV either way. Silica's is 9.9 eV against a measured 8.9 (Afanas'ev and Stesmans, 2000)."], "percent_of_stacks_with_a_gap": 50.0, "channel_gap_ev": 0.817, "values": {"electron_barrier_ev": 2.014, "hole_barrier_ev": 1.37, "insulator_gap_ev": 4.201, "density_g_cm3": 7.761, "optical_permittivity": 4.187}, "standard_errors_of_sampling": {"electron_barrier_ev": 0.134, "hole_barrier_ev": 0.104, "insulator_gap_ev": 0.089, "density_g_cm3": 0.067, "optical_permittivity": 0.022}, "standard_deviation_between_stacks_ev": 0.306, "with_the_glass_edges_from": {"r2scan": {"electron_barrier_ev": 1.509, "hole_barrier_ev": 0.648}, "hse06": {"electron_barrier_ev": 1.749, "hole_barrier_ev": 1.163}, "dielectric_dependent_pbe0_at_rest": {"electron_barrier_ev": 2.057, "hole_barrier_ev": 1.503}}, "partly_crystallised_but_counted_with_the_rest": {"stacks": "0 of 10", "cells_of_the_glass": "0 of 6"}, "definitions": "The barrier for holes is the channel's valence edge less the insulator's, and that for electrons is the insulator's conduction edge less the channel's. By our own rule, the glass's valence edge passes over one filled level for every 20 anions, which in oxides usually puts it 0.2 to 0.7 eV under the highest, and with nitrogen can put it further. Its conduction edge passes over up to as many empty levels that are spread over fewer than ten atoms.", "run_times": ["r²SCAN and HSE06 on the channel's crystal in our DFT code (8 atoms): 227 s on 16 vCPUs (AMD EPYC).", "melt, quench and vibrations of the glass with PET-MAD, 6 runs (106 atoms): 1,789 to 2,173 s each on 4 vCPUs (AMD EPYC).", "r²SCAN relaxation of the glass in our DFT code, 6 runs (106 atoms): 152 to 330 s each on 16 vCPUs (AMD EPYC, Intel Xeon).", "levels of the glass in our DFT code, once with HSE06 and twice with dielectric-dependent PBE0, 6 runs (106 atoms): 190 to 588 s each on 16 vCPUs (AMD EPYC, Intel Xeon).", "melt and quench of the insulator on the channel with PET-MAD, 10 runs (231 atoms): 570 to 1,096 s each on 16 vCPUs (AMD EPYC, Intel Xeon).", "r²SCAN relaxation of the stack in our DFT code, 10 runs (231 atoms): 243 to 454 s each on 16 vCPUs (AMD EPYC)."]}